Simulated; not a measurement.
{"formula": "Zr4CoGe", "space_group": "P4/mcc", "property": "magnetic moments under pressure", "method": {"name": "r²SCAN, from cells of slightly less and more volume with the shape and atoms relaxed, at 0 K", "program": "dft", "known_error": "In our tests of r²SCAN on three strongly magnetic metals, the net moment's fall with pressure was within 12% of the measured one in two of them, but three times too small in YFe₂, and in 29 crystals whose d ln m/d ln V was 1 or more, another meta-GGA found no magnetic order in half, and typically differed by a factor of two in the rest."}, "notes": ["The remaining notes are on the crystal's structure and ground state.", "r²SCAN puts the magnetic metals Cr, Fe and Co too low in energy beside many of their compounds, so one that has been made can seem unstable, most of all where that element is among its competing phases."], "caution": "Some of these results are doubtful; see the notes after them.", "structure": {"cell": {"a": 6.521, "c": 5.457}, "sites": [["Zr", "8m", 0.1523, 0.3265, 0], ["Co", "2a", 0, 0, 0.25], ["Ge", "2c", 0.5, 0.5, 0.25]], "relaxed_in": "r²SCAN", "starting_structure": "a calculated one, made by putting other elements into a structure from the Materials Project or the Crystallography Open Database and relaxing it with the learned potential PET-OMat"}, "values": {"log_moment_slope_with_log_volume": 1.94, "hydrostatic_bulk_modulus_GPa": 121}, "ground_state": {"method": "r²SCAN", "program": "dft", "energy_above_hull_meV_per_atom": 73, "magnetic_order": "ferrimagnetic", "kind_of_order_is_decided_in_this_method": false}, "notes_on_the_results": {"notes": ["With 2% less and more volume (steps of 0.02 in ln V), and the shape and atoms relaxed, in the same magnetic order, the pressure changes by +2.52 and −2.33 GPa, which is a bulk modulus of 121 GPa. Each 1% of volume changes a by 0.30% and c by 0.39%.", "The integral of the spin density's size, which is 0.21 μB per atom, changes by −3.55% when squeezed and by +4.21% when stretched, so d ln m/d ln V is 1.94. The net moment changes by −0.038 and +0.041 μB per formula unit.", "Its elastic constants didn't settle whether the structure is mechanically stable, and these results are for it with its symmetry kept.", "The remaining notes are on the crystal's structure and ground state.", "The magnetic order is undecided, since the lowest states are too close to rank with confidence. DFT often gives a metal weak moments that the real one lacks, so this one's may not be real."]}, "run_times": {"this_property": ["r²SCAN relaxation in a fixed cell, 7 runs (12 atoms, 384 k-points, spin-polarised): from 16 s (1 step) to 77 s (3 steps) on 16 vCPUs, summing to 6.2 min."]}}